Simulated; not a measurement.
{"formula": "YSc3O6", "space_group": "P2_1/m", "property": "electronic permittivity and Born charges", "method": {"name": "HSE06 perturbation theory, with the ions held, on the structure from r²SCAN", "program": "dft", "known_error": "In our tests of HSE06 on 19 crystals without moments, the electronic permittivity was typically 2% from the measured one, and at worst 35% too low."}, "notes": ["Those differ slightly, which adds to the error of any difference between the runs, and can by itself fail a check.", "The indices and the reflectance, at normal incidence, hold well below the gap and above the vibrations, and the polarisability is by Clausius and Mossotti's relation. A single permittivity is a mean over directions, and the single index and the reflectance follow from the mean electronic permittivity. The principal indices are listed lowest first, and the birefringence is their spread.", "Tensors have x along a and y in the plane of a and b, and a Born tensor is that of the atom at its site's listed position, with a row for each direction of the field. An element's sites are numbered in the structure's order.", "The structure's stability wasn't tested in HSE06.", "The remaining notes are on the crystal's structure and ground state.", "The gap in r²SCAN is typically 20 to 30% too narrow, by our tests."], "caution": "Some of these results are doubtful; see the notes after them.", "values": {"electronic_permittivity": 4.19, "refractive_index": 2.05, "principal_refractive_indices": [2.008, 2.051, 2.08], "birefringence": 0.072, "reflectance_below_the_gap": 0.118, "electronic_polarisability_Å3_per_formula_unit": 14.2, "electronic_permittivity_tensor": [[4.04, 0, 0.04], [0, 4.33, 0], [0.04, 0, 4.2]], "born_charges_e": [{"site": "Y", "mean": 3.74, "tensor": [[3.7, 0, -0.15], [0, 3.79, 0], [-0.2, 0, 3.74]]}, {"site": "Sc1", "mean": 3.75, "tensor": [[3.74, 0, -0.03], [0, 4.14, 0], [0.05, 0, 3.37]]}, {"site": "Sc2", "mean": 3.82, "tensor": [[3.13, 0, 0.24], [0, 4.03, 0], [0.04, 0, 4.29]]}, {"site": "Sc3", "mean": 3.66, "tensor": [[3.64, 0, 0.09], [0, 3.63, 0], [0.25, 0, 3.71]]}, {"site": "O1", "mean": -2.45, "tensor": [[-2.36, 0, -0.19], [0, -2.68, 0], [-0.2, 0, -2.32]]}, {"site": "O2", "mean": -2.59, "tensor": [[-2.92, 0, -0.01], [0, -2.44, 0], [0.03, 0, -2.42]]}, {"site": "O3", "mean": -2.46, "tensor": [[-2.39, 0, 0.23], [0, -2.44, 0], [0.17, 0, -2.54]]}, {"site": "O4", "mean": -2.48, "tensor": [[-2.55, 0, -0.27], [0, -2.77, 0], [-0.17, 0, -2.12]]}, {"site": "O5", "mean": -2.5, "tensor": [[-1.85, 0, 0.01], [0, -2.65, 0], [0.06, 0, -3.01]]}, {"site": "O6", "mean": -2.49, "tensor": [[-2.14, 0, 0.09], [0, -2.62, 0], [-0.02, 0, -2.7]]}]}, "structure": {"cell": {"a": 8.65, "b": 3.183, "c": 8.791, "beta": 108.04}, "sites": [["Y", "2e", 0.0567, 0.25, 0.1948], ["Sc", "2e", 0.1676, 0.25, 0.5907], ["Sc", "2e", 0.4519, 0.25, 0.3308], ["Sc", "2e", 0.677, 0.25, 0.0091], ["O", "2e", 0.1179, 0.25, 0.9559], ["O", "2e", 0.3975, 0.25, 0.5584], ["O", "2e", 0.465, 0.25, 0.102], ["O", "2e", 0.7219, 0.25, 0.7703], ["O", "2e", 0.7949, 0.25, 0.2573], ["O", "2e", 0.9243, 0.25, 0.5924]], "relaxed_in": "r²SCAN", "starting_structure": "a calculated one from the Alexandria database"}, "ground_state": {"method": "r²SCAN", "program": "dft", "energy_above_hull_meV_per_atom": 42, "magnetic_order": "none"}, "notes_on_the_results": {"notes": ["The field's k-mesh was a little too coarse. So HSE06's response is corrected by two thirds of the change that r²SCAN shows from that mesh to a converged one, since HSE06's electronic permittivity changed by about that share in our tests. Uncorrected, the mean electronic permittivity is 4.17."]}, "run_times": {"this_property": ["HSE06 single point (20 atoms, 15 k-points): 10 s on 16 vCPUs (AMD EPYC).", "HSE06 DFPT permittivity and Born charges with their ground state (20 atoms, 15 k-points): 5.2 min on 16 vCPUs (AMD EPYC).", "r²SCAN DFPT permittivity and Born charges with their ground state (20 atoms, 15 k-points): 29 s on 16 vCPUs (AMD EPYC).", "r²SCAN DFPT permittivity and Born charges with their ground state (20 atoms, 48 k-points, 48-point k-mesh for the density and further k-points of its own for the field's response): 3 s on one H100 GPU.", "Together these used 94 vCPU-minutes and 3 s of an H100."]}}